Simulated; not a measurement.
{"formula": "P4ON6", "space_group": "Pnnm", "property": "point defect", "of": {"defect": "N vacancy", "site": ["N", "8h", 0.1754, 0.8795, 0.2986]}, "method": {"name": "DD-RSH-CAM supercell at one k-point, with the atoms held where r²SCAN left them after a search in PBEsol, and corrected for its size", "program": "VASP 6.6.1, with our DFT code for the band gap and the permittivities, and pydefect 0.10.1 for the correction", "known_error": "Seven anion vacancies' levels were 0.2 eV from measured ones on average."}, "notes": ["Only the nearest neighbours are listed, so longer bonds may be left out.", "The remaining notes are on the crystal's structure and ground state.", "The gap in r²SCAN is typically 20 to 30% too narrow, by our tests."], "caution": "Some of these results are doubtful; see the notes after them.", "structure": {"cell": {"a": 6.115, "b": 6.859, "c": 6.839}, "sites": [["P", "4e", 0, 0, 0.1859], ["P", "4g", 0.2057, 0.36, 0], ["O", "2c", 0, 0.5, 0], ["N", "4g", 0.1021, 0.137, 0], ["N", "8h", 0.1754, 0.8795, 0.2986]], "relaxed_in": "r²SCAN", "starting_structure": "a calculated one from the Materials Project"}, "values": {"host_band_gap_eV": 7.74, "stable_charges": [1, 0, -1, -3], "further_charges_may_be_stable": true, "transition_levels": [{"charges": "+1/0", "above_valence_band_eV": 2.82, "below_conduction_band_eV": 4.91}, {"charges": "0/-1", "above_valence_band_eV": 3.88, "below_conduction_band_eV": 3.86}, {"charges": "-1/-3", "above_valence_band_eV": 6.6, "below_conduction_band_eV": 1.13}]}, "ground_state": {"method": "r²SCAN", "program": "our DFT code", "energy_above_hull_meV_per_atom": 0, "magnetic_order": "none"}, "notes_on_the_results": {"notes": ["Charges from +3 to −3 were calculated, in a supercell of 88 atoms whose images lie 11.5 Å apart. There, at one mean-value k-point, away from Γ, VASP relaxed 19 defect structures with PBEsol, and then, with r²SCAN, the best at each charge that the defect held. A relaxation stops, often at its first step in the second functional, once it is predicted to gain under 4 meV more in the first or 8 meV in the second, and that gain is counted. One that runs out of steps may have up to 50 meV left. The size correction (after Kumagai and Oba) uses a static permittivity of 6.0 to 7.6 by axis. Of two sites it is on the one that is lowest at a charge of +3, by 0.24 eV in PBEsol. Its other charges were started only there, and on another site its levels may differ.", "VASP then ran DD-RSH-CAM on six of the defect's structures and on the perfect cell, with the atoms held. Those are the states that were stable in r²SCAN or might become so, and the hybrid hasn't tested any other charge. The valence-band top is the perfect cell's highest level, moved by r²SCAN's step from its k-point to the true top, and the gap of 7.7 eV is DD-RSH-CAM's by our DFT code. DD-RSH-CAM's share of exact exchange falls from 100% at short range to 30% at long range, which is the inverse of the crystal's electronic permittivity, and is half way between at 0.4 Å.", "As the Fermi level rises through the gap, the defect's charge goes from +1 to 0, then −1, then −3. (+1/0) lies 2.82 eV above the valence-band top and 4.91 eV below the conduction-band bottom. (0/−1) lies 3.88 eV above the valence-band top and 3.86 eV below the conduction-band bottom. (−1/−3) lies 6.60 eV above the valence-band top and 1.13 eV below the conduction-band bottom. It takes more than one electron at once, but there the charge −2 lies 0.01 eV higher, so near that a negative U isn't shown.", "Counting from the valence-band top, the study from r²SCAN's energies, in HSE06's gap of 6.0 eV, has (+1/0) unsettled at 2.04 eV; (0/−1) at 2.92 eV; (−1/−2) at 5.20 eV; (−2/−3) at 5.35 eV. That puts (0/−1) 3.10 eV, (−1/−2) 0.81 eV and (−2/−3) 0.67 eV below HSE06's conduction-band bottom. That study's energy at a charge of 0 isn't plain r²SCAN's, whose self-interaction tends to spread a carrier. The trapped hole's energy is taken from its orbital, as calculated in the same structure without that carrier.", "At a charge of +1, its 2 nearest P (at first 1.56 Å away) move about 0.15 Å inwards. At a charge of 0, with one unpaired electron and 57% of the atoms' spin on two P, its 2 nearest P (at first 1.56 Å away) move about 0.05 Å outwards. At a charge of −1, its 2 nearest P (at first 1.56 Å away) move about 0.15 Å outwards. At a charge of −3, one P atom nearby moves 1.0 Å towards the site, and then has 1 N at 1.72 Å and 1 P at 2.03 Å.", "At a charge of 0, DD-RSH-CAM leaves a force of 1.1 eV/Å, net of any in the perfect cell, on an atom, so that state might gain up to some tenths of an eV by relaxing. With self-interaction taken out, the study in r²SCAN traps a hole 2.92 eV from the valence-band top, at a charge of 0. Methods can differ by half an eV or more on such a carrier, even on one structure.", "The study in r²SCAN has these doubts, which the hybrid hasn't tested. With the Fermi level at the valence-band top, O on N's site and a distant vacancy of O together cost 2.9 eV less, so there this vacancy may turn into such a pair.", "In the study in r²SCAN, the last electron at a charge of −3 is bound hardly more deeply, if at all, than one that traps itself in the perfect crystal, which gains 1.32 eV with its self-interaction avoided. So it may belong or pass to the host, and that charge may not be stable. In our tests on nine oxides of Zn, Cd or main-group metals, DD-RSH-CAM's gap was always wider than the measured one, by 0.7 eV on average. So this gap may be too wide, and levels may lie nearer one edge or both than is given."]}, "run_times": {"this_property": ["Our DFT code, r²SCAN DFPT permittivity and Born charges with their ground state (22 atoms, 36 k-points, further k-points of its own for the field's response): 12 s on 16 vCPUs (AMD EPYC).", "Our DFT code, RPA@r²SCAN dielectric matrix at one q-point with its ground state (22 atoms, 2 k-points, 1,197 empty bands, 150 eV screening cutoff): 27 s on 16 vCPUs (AMD EPYC).", "Our DFT code, DD-RSH-CAM single point (22 atoms, 3×3×3 k-mesh): 41 s on 16 vCPUs (AMD EPYC).", "Our DFT code, DD-RSH-CAM's screened stand-in single point with band energies (22 atoms, 3×3×3 k-mesh, bands at 7 k-points): 1.7 min on 16 vCPUs (AMD EPYC).", "Our DFT code, r²SCAN single point (22 atoms, 36 k-points): 8 s on 4 vCPUs (AMD EPYC).", "Our DFT code, HSE06 single point with band energies (22 atoms, 3×3×3 k-mesh, bands at 7 k-points): 84 s on 16 vCPUs (AMD EPYC).", "Our DFT code, r²SCAN single point with band energies (22 atoms, 90 k-points, bands at 4 k-points): 13 s on 4 vCPUs (AMD EPYC).", "Our DFT code, r²SCAN DFPT Γ-point phonons, permittivity and Born charges with their ground state (22 atoms, 36 k-points, further k-points of its own for the field's response): 30 s on 16 vCPUs (AMD EPYC).", "pydefect, finite-size charge corrections, 29 runs: 2 to 3 s each on 4 vCPUs, summing to 65 s.", "Its runs, timed or not, include those on the perfect crystal, and the semilocal search for the defect's structures."]}}